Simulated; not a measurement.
{"title": "PH₃(g) + H* → PH₂* + H₂(g), at a surface Ge atom on H-covered Ge(111)", "sort": "exchange with a surface group", "process": "epitaxy on Ge from the vapour, or its doping, pretreatment or contamination", "equation": "PH₃(g) + H* → PH₂* + H₂(g)", "surface": "H-covered Ge(111): unreconstructed. Each dangling bond bears H. The site is a surface Ge atom. In the equation, * marks a group on the surface.", "molecules": ["phosphine"], "series": [{"series": "exchange with a surface group, as the crystal changes (reaction: PH₃(g) + H* → PH₂* + H₂(g); face: (111); cover of the other sites: H)", "what_changes": "the crystal", "here": "Ge, at a surface Ge atom"}, {"series": "exchange with a surface group, as the face changes (reaction: PH₃(g) + H* → PH₂* + H₂(g); crystal: Ge; cover of the other sites: H; at a surface Ge atom)", "what_changes": "the face", "here": "(111)"}, {"series": "exchange with a surface group, as the reaction changes (crystal: Ge; face: (111); cover of the other sites: H; at a surface Ge atom)", "what_changes": "the reaction", "here": "PH₃(g) + H* → PH₂* + H₂(g)"}], "method": {"slab": "The slab has 8 atomic layers, and was built at the bulk's r²SCAN+rVV10 lattice constants. Its lowest two layers are held, as is the underside's ending of H. The top's reconstruction and cover were chosen, and weren't tested against others. For this record DFT relaxed all but the 27 held atoms of the slab's 90 (Ge₇₂H₁₈), in a periodic cell of 12.00 by 12.00 Å at 120° (1.25 nm²) that is 30 Å high.", "dft": "Plane-wave PAW DFT in our DFT code, with a cutoff of 510 eV (around which the plane waves fade out), a 2×2 mesh of k-points shifted from Γ by 0.5 and 0.5 of a step, Gaussian smearing of 0.02 eV and a dipole correction. Each gas is one molecule in a box, at the same cutoff. Structures were converged on r²SCAN+rVV10's own forces, to 0.03 eV/Å unless a doubt says otherwise, by our optimiser, in which a learned potential only chooses the next point. Each energy is then a single point with a search for lower electronic states, magnetic ones included. The values in HSE06-D3(BJ), rev-vdW-DF2 and RPBE are such single points on r²SCAN+rVV10's structures, and not those methods' own minima or saddles. RPBE has no dispersion term, so can put a state that dispersion binds, as it does a large adsorbed molecule, far too high.", "search": "Paths were searched with the potential PET-MAD (PET-MAD-S 1.6, learned from r²SCAN without spin), with D3(BJ) added. From 1 choice of reacting atoms it relaxed 112 poses with the bonds half made, tried to climb from 19 of them to saddles, and drove the bonds from 10 other starts, and found 17 paths, repeats included. One of the lowest paths was then tried in DFT. Each saddle has a negative curvature in DFT, and was followed down on both sides. A lower path, or another reaction altogether, may exist. Any barrier between the gas and the path's start wasn't searched for in DFT.", "clusters": "A value “on a cluster” is the slab's in HSE06-D3(BJ), plus the named method's less HSE06-D3(BJ)'s on H13Ge4P, which is cut from each structure around the reacting atoms, with H on its 9 cut bonds. A gas is its own cluster. Those runs are our DFT code's, all-electron and scalar-relativistic, with the functionals in x2c-TZVPPall with added diffuse functions, and with no counterpoise correction. CCSD(T) is on restricted Hartree–Fock orbitals, with a frozen core and frozen natural orbitals, in x2c-TZVPPall, and MP2 adds the step to x2c-QZVPPall with diffuse functions, without extrapolating. Whatever the cluster leaves out, such as most of a molecule's binding by dispersion, stays the hybrid's. As a test of the cut, the change from r²SCAN+rVV10 to HSE06-D3(BJ) in the barrier differs by 0.01 eV between cluster and slab, or 0% of that value.", "zero_point_terms": "They are harmonic, from the vibrations of 9 atoms at and around the reacting bonds, with all the others held. Each is for r²SCAN+rVV10's own states, and needn't suit a method whose value is between others.", "warnings": "The optimiser's points go through the program's interface for dynamics, which can warn of a trajectory's energy whenever the search jumps to an unrelated structure. A real change of electronic state at a given structure shows against its single point, and is then listed as a doubt."}, "known_errors": ["This sort of step hasn't been checked against measurements. Where 17 of our saddles' energies from the gas were set against experiments, mostly for small molecules on silicon and metals, r²SCAN+rVV10 was off by 0.38 eV on average (70% of their mean size), and too low in 16. On the same structures the error was 0.30 eV (55%) in rev-vdW-DF2, 0.28 eV (51%) in RPBE.", "In 94 random steps of this kind, a second search with two to four times the tries found a path more than 0.1 eV lower, or one with no barrier, in 6, where barriers averaged 1.0 eV. Six slower ones hadn't ended, and neither search can find a mechanism that wasn't among its routes.", "On our structures, mostly of non-metals, VASP's single points repeated 133 of r²SCAN+rVV10's barriers to 0.008 eV on average (1% of their mean size), and 159 reaction energies to 0.012 eV (1%). A finer k-mesh moved such values by under 0.01 eV on average (under 1%), and by 0.17 eV at most.", "Energies are electronic ones, extrapolated to no smearing, with no zero-point, thermal or entropy terms and no spin–orbit coupling. They hold for this slab and coverage, and the slab's size wasn't varied for this case."], "reacting_bonds": {"site_and_mechanism": "the two bonds swap partners", "bonds_to_form": ["P91–Ge5", "H92–H89"], "bonds_to_break": ["P91–H92", "Ge5–H89"]}, "outcome": "One saddle was found on the path.", "values": [{"quantity": "barrier", "definition": "The energy of the saddle less that of the path's start.", "eV": {"r²SCAN+rVV10": 1.98, "CCSD(T) on a cluster": 2.36, "HSE06-D3(BJ)": 2.05, "rev-vdW-DF2": 1.8, "RPBE": 2.0, "ωB97M-V on a cluster": 2.4}, "agreement": "The slab's 3 methods with dispersion span 0.25 eV, or 13% of r²SCAN+rVV10's value.", "zero_point_term_to_add_eV": {"r²SCAN+rVV10": -0.08}}, {"quantity": "saddle's energy from the gas", "definition": "The energy of the saddle less that of the reactants apart. It's negative where the saddle lies below the gas's level.", "eV": {"r²SCAN+rVV10": 1.85, "CCSD(T) on a cluster": 2.16, "HSE06-D3(BJ)": 1.83, "rev-vdW-DF2": 1.67, "RPBE": 2.13, "ωB97M-V on a cluster": 2.21}, "agreement": "The slab's 3 methods with dispersion agree on the sign, and span 0.18 eV, or 10% of r²SCAN+rVV10's value. RPBE, without dispersion, has the same sign as r²SCAN+rVV10.", "zero_point_term_to_add_eV": {"r²SCAN+rVV10": -0.05}}, {"quantity": "reverse barrier", "definition": "The energy of the saddle less that of the path's end.", "eV": {"r²SCAN+rVV10": 2.22, "CCSD(T) on a cluster": 2.59, "HSE06-D3(BJ)": 2.31, "rev-vdW-DF2": 2.09, "RPBE": 2.21, "ωB97M-V on a cluster": 2.59}, "agreement": "The slab's 3 methods with dispersion span 0.22 eV, or 10% of r²SCAN+rVV10's value.", "zero_point_term_to_add_eV": {"r²SCAN+rVV10": 0.02}}, {"quantity": "largest rise", "definition": "Each method's own largest rise from one state to a later one, between the reactants and the products, among the states that it calculated. In r²SCAN+rVV10 it's from the path's start to the saddle.", "eV": {"r²SCAN+rVV10": 1.98, "CCSD(T) on a cluster": 2.36, "HSE06-D3(BJ)": 2.05, "rev-vdW-DF2": 1.8, "RPBE": 2.13, "ωB97M-V on a cluster": 2.4}, "agreement": "The slab's 3 methods with dispersion span 0.25 eV, or 13% of r²SCAN+rVV10's value.", "zero_point_term_to_add_eV": {"r²SCAN+rVV10": -0.08}}, {"quantity": "adsorption energy", "definition": "The energy of the path's start less that of the reactants apart. It's negative where the gas binds, before it reacts. Only places near the reacting sites were searched.", "eV": {"r²SCAN+rVV10": -0.13, "CCSD(T) on a cluster": -0.19, "HSE06-D3(BJ)": -0.22, "rev-vdW-DF2": -0.13, "RPBE": 0.13, "ωB97M-V on a cluster": -0.19}, "agreement": "The slab's 3 methods with dispersion agree on the sign, and span 0.09 eV, or 69% of r²SCAN+rVV10's value. RPBE, without dispersion, has the opposite sign to r²SCAN+rVV10.", "zero_point_term_to_add_eV": {"r²SCAN+rVV10": 0.03}}, {"quantity": "reaction energy", "definition": "The energy of the products apart less that of the reactants apart. It's negative where the step releases energy. The surface after was relaxed from this path's end, and may not be in its lowest form.", "eV": {"r²SCAN+rVV10": -0.35, "CCSD(T) on a cluster": -0.37, "HSE06-D3(BJ)": -0.42, "rev-vdW-DF2": -0.38, "RPBE": -0.11, "ωB97M-V on a cluster": -0.33}, "agreement": "The slab's 3 methods with dispersion agree on the sign, and span 0.07 eV, or 20% of r²SCAN+rVV10's value. RPBE, without dispersion, has the same sign as r²SCAN+rVV10.", "zero_point_term_to_add_eV": {"r²SCAN+rVV10": -0.1}}, {"quantity": "reaction energy before anything leaves", "definition": "The energy of the path's end less that of the reactants apart.", "eV": {"r²SCAN+rVV10": -0.37, "CCSD(T) on a cluster": -0.43, "HSE06-D3(BJ)": -0.48, "rev-vdW-DF2": -0.42, "RPBE": -0.09, "ωB97M-V on a cluster": -0.38}, "agreement": "The slab's 3 methods with dispersion agree on the sign, and span 0.11 eV, or 30% of r²SCAN+rVV10's value. RPBE, without dispersion, has the same sign as r²SCAN+rVV10.", "zero_point_term_to_add_eV": {"r²SCAN+rVV10": -0.06}}, {"quantity": "desorption energy of what leaves", "definition": "The energy of the products apart less that of the path's end. It includes the surface's relaxation afterwards, and no barrier to it was searched for.", "eV": {"r²SCAN+rVV10": 0.02, "CCSD(T) on a cluster": 0.05, "HSE06-D3(BJ)": 0.06, "rev-vdW-DF2": 0.04, "RPBE": -0.02, "ωB97M-V on a cluster": 0.05}, "agreement": "The slab's 3 methods with dispersion agree on the sign, and span 0.04 eV.", "zero_point_term_to_add_eV": {"r²SCAN+rVV10": -0.03}}], "rate_constants": {"about": "log₁₀ of rates in s⁻¹ over one saddle at one site, by harmonic transition-state theory. Each takes its method's energies, and r²SCAN+rVV10's quantum vibrations of the atoms that the zero-point terms cover, with those under 50 cm⁻¹ raised to that. The spread is that of the methods with dispersion. It isn't the whole error, since tunnelling, other paths, anharmonic motion and the other atoms' entropy are left out. None is given where a barrier is too low for the theory, or from a molecule that the method binds by under 3kT. They haven't been checked against measurements, and aren't rates of growth or etching.", "tables": [{"of": "From the gas over the saddle. It's for a free site and an ideal gas at 1 Torr, and holds while adsorbed molecules mostly desorb again. None is given where they would mostly fill the site.", "rates": [{"celsius": 300, "log10_per_second": {"r²SCAN+rVV10": -13.0, "CCSD(T) on a cluster": -15.8, "HSE06-D3(BJ)": -12.8, "rev-vdW-DF2": -11.5, "RPBE": -15.5, "ωB97M-V on a cluster": -16.2}, "spread_in_decades": 4.7}, {"celsius": 400, "log10_per_second": {"r²SCAN+rVV10": -10.6, "CCSD(T) on a cluster": -12.9, "HSE06-D3(BJ)": -10.4, "rev-vdW-DF2": -9.3, "RPBE": -12.7, "ωB97M-V on a cluster": -13.3}, "spread_in_decades": 4.0}, {"celsius": 500, "log10_per_second": {"r²SCAN+rVV10": -8.7, "CCSD(T) on a cluster": -10.8, "HSE06-D3(BJ)": -8.6, "rev-vdW-DF2": -7.6, "RPBE": -10.6, "ωB97M-V on a cluster": -11.1}, "spread_in_decades": 3.5}]}, {"of": "From the path's start over the saddle. The molecule can desorb instead, so this doesn't rank gases by how readily they react.", "rates": [{"celsius": 300, "log10_per_second": {"r²SCAN+rVV10": null, "CCSD(T) on a cluster": -8.3, "HSE06-D3(BJ)": -5.6, "rev-vdW-DF2": null, "RPBE": null, "ωB97M-V on a cluster": -8.7}}, {"celsius": 400, "log10_per_second": {"r²SCAN+rVV10": null, "CCSD(T) on a cluster": null, "HSE06-D3(BJ)": -3.1, "rev-vdW-DF2": null, "RPBE": null, "ωB97M-V on a cluster": null}}]}]}, "states": {"about": "All of these are r²SCAN+rVV10's, unless a key names another method. An atom's number is its place in the cell, and a bonded neighbour is any atom within about 1.3 times the sum of the covalent radii, which at a saddle can be a mere contact. Energies count from the surface before the step, with any arriving gas far away. An imaginary wavenumber is from DFT's curvature along a direction that the optimiser's model gave, so its size is a lower limit. Stiff vibrations are the harmonic ones above 1300 cm⁻¹, of the atoms around the reacting bonds alone. Bader's charges are left out where their basins were doubtful, and on a slab with covalent bonds between like atoms, where their signs can mislead. Löwdin's are on another scale, and are too positive by the electrons that their orbitals miss, as their mean shows. A slab's gap and edges are those of the whole thin slab at its k-points, surface states and underside included, so they aren't the material's own. Those points omit Γ, so they can overstate even the slab's gap, and serve only to compare states. Where a molecule has no bound empty level, its LUMO is a state of its box. The dipole is the whole cell's, and is positive where its positive end is on top.", "in_order": [{"state": "the surface before the step", "is": "a minimum", "lengths_Å": {"Ge5–H89": 1.54}, "stiff_vibrations_per_cm": [2036], "bonded_neighbours_Å": {"Ge5": "H89 1.54, Ge14 2.44, Ge18 2.44, Ge17 2.44", "H89": "Ge5 1.54"}, "loewdin_charges_e": {"Ge5": 0.1, "H89": -0.02, "mean of all atoms": 0.03}, "gap_eV": {"r²SCAN+rVV10": 1.32, "HSE06-D3(BJ)": 1.65}, "band_edges_from_the_vacuum_eV": {"r²SCAN+rVV10": {"highest_filled": -4.62, "lowest_empty": -3.3}, "HSE06-D3(BJ)": {"highest_filled": -4.78, "lowest_empty": -3.13}}, "dipole_e_Å": 0.01}, {"state": "the arriving gas", "is": "a molecule of PH₃", "lengths_Å": {"P91–H92": 1.42}, "stiff_vibrations_per_cm": [2395, 2403, 2405], "bonded_neighbours_Å": {"P91": "H92 1.42, H93 1.42, H94 1.42", "H92": "P91 1.42"}, "loewdin_charges_e": {"P91": 0.06, "H92": 0.04, "mean of all atoms": 0.05}, "homo_lumo_gap_eV": {"r²SCAN+rVV10": 6.77, "HSE06-D3(BJ)": 6.92}}, {"state": "the path's start", "is": "a minimum", "energy_eV": -0.13, "lengths_Å": {"P91–Ge5": 4.08, "H92–H89": 3.14, "P91–H92": 1.42, "Ge5–H89": 1.54}, "stiff_vibrations_per_cm": [2041, 2385, 2393, 2401], "bonded_neighbours_Å": {"Ge5": "H89 1.54, Ge18 2.43, Ge14 2.44, Ge17 2.44", "H89": "Ge5 1.54", "P91": "H94 1.42, H93 1.42, H92 1.42", "H92": "P91 1.42"}, "loewdin_charges_e": {"Ge5": 0.1, "H89": -0.04, "P91": 0.05, "H92": 0.04, "mean of all atoms": 0.03}, "gap_eV": {"r²SCAN+rVV10": 1.32, "HSE06-D3(BJ)": 1.65}, "dipole_e_Å": 0.09}, {"state": "the saddle", "is": "a saddle", "energy_eV": 1.85, "lengths_Å": {"P91–Ge5": 2.78, "H92–H89": 0.96, "P91–H92": 1.7, "Ge5–H89": 1.9}, "angles_deg": {"H92–P91–Ge5": 65, "H89–Ge5–P91": 54, "P91–H92–H89": 113, "Ge5–H89–H92": 125}, "imaginary_wavenumber_per_cm": 1038, "stiff_vibrations_per_cm": [1321, 1759, 2201, 2403], "bonded_neighbours_Å": {"Ge5": "H89 1.90, Ge14 2.44, Ge17 2.46, Ge18 2.47, P91 2.78", "H89": "H92 0.96, Ge5 1.90", "P91": "H94 1.42, H93 1.45, H92 1.70, Ge5 2.78", "H92": "H89 0.96, P91 1.70"}, "loewdin_charges_e": {"Ge5": 0.12, "H89": -0.04, "P91": 0.02, "H92": 0.09, "mean of all atoms": 0.03}, "gap_eV": {"r²SCAN+rVV10": 1.17, "HSE06-D3(BJ)": 1.54}, "dipole_e_Å": 0.01}, {"state": "the path's end", "is": "a minimum", "energy_eV": -0.37, "lengths_Å": {"P91–Ge5": 2.34, "H92–H89": 0.74, "P91–H92": 4.37, "Ge5–H89": 6.18}, "stiff_vibrations_per_cm": [2363, 2373, 4407], "bonded_neighbours_Å": {"Ge5": "P91 2.34, Ge18 2.44, Ge14 2.44, Ge17 2.45", "H89": "H92 0.74", "P91": "H93 1.42, H94 1.42, Ge5 2.34", "H92": "H89 0.74"}, "loewdin_charges_e": {"Ge5": 0.1, "H89": 0.04, "P91": 0.0, "H92": 0.03, "mean of all atoms": 0.03}, "gap_eV": {"r²SCAN+rVV10": 1.32, "HSE06-D3(BJ)": 1.65}, "dipole_e_Å": -0.02}, {"state": "the surface after the step", "is": "a minimum", "lengths_Å": {"P91–Ge5": 2.34}, "stiff_vibrations_per_cm": [2364, 2375], "bonded_neighbours_Å": {"Ge5": "P91 2.34, Ge18 2.44, Ge14 2.44, Ge17 2.45", "P91": "H93 1.42, H94 1.42, Ge5 2.34"}, "loewdin_charges_e": {"Ge5": 0.1, "P91": 0.0, "mean of all atoms": 0.03}, "gap_eV": {"r²SCAN+rVV10": 1.32, "HSE06-D3(BJ)": 1.65}, "band_edges_from_the_vacuum_eV": {"r²SCAN+rVV10": {"highest_filled": -4.67, "lowest_empty": -3.36}, "HSE06-D3(BJ)": {"highest_filled": -4.84, "lowest_empty": -3.19}}, "dipole_e_Å": -0.03}, {"state": "the leaving gas", "is": "a molecule of H₂", "lengths_Å": {"H92–H89": 0.74}, "stiff_vibrations_per_cm": [4431], "bonded_neighbours_Å": {"H89": "H92 0.74", "H92": "H89 0.74"}, "loewdin_charges_e": {"H89": 0.04, "H92": 0.04, "mean of all atoms": 0.04}, "homo_lumo_gap_eV": {"r²SCAN+rVV10": 10.91, "HSE06-D3(BJ)": 11.49}}]}, "structures": {"about": "Positions in Å of the reacting groups and the atoms that hold them, with the vacuum along +z. The slab is periodic in its plane, so two bonded atoms may be printed a cell apart. The minima and saddles are r²SCAN+rVV10's.", "the path's start": "Ge5 2.03 5.77 18.09; Ge14 2.01 3.46 17.32; Ge17 0.01 6.92 17.34; Ge18 4.02 6.93 17.29; H89 2.10 5.78 19.63; P91 0.02 5.22 21.60; H92 1.04 5.41 22.56; H93 -1.03 5.38 22.54; H94 -0.01 6.59 21.22", "the saddle": "Ge5 1.99 5.73 18.16; Ge14 2.01 3.43 17.32; Ge17 0.02 6.92 17.32; Ge18 3.99 6.91 17.31; H89 2.95 5.53 19.79; P91 0.89 5.22 20.65; H92 2.59 5.17 20.60; H93 -0.25 5.19 21.54; H94 1.13 6.60 20.88", "the path's end": "Ge5 2.02 5.77 18.11; Ge14 2.02 3.46 17.31; Ge17 0.02 6.92 17.31; Ge18 4.02 6.92 17.31; H89 6.24 3.21 21.82; P91 2.16 5.71 20.44; H92 5.85 3.52 21.27; H93 0.76 5.53 20.62; H94 2.07 7.13 20.56"}, "run_times": ["relaxations with the learned potential PET-MAD and D3(BJ) (90 atoms): 14 s on 8 vCPUs (Intel Xeon).", "search for the step's paths with the learned potential PET-MAD and D3(BJ) (94 atoms): 915 s on 16 vCPUs (Intel Xeon).", "r²SCAN+rVV10 relaxation in our DFT code, with the learned potential PET-MAD choosing the steps, 4 runs (90 to 94 atoms): 57 to 210 s each on 16 vCPUs (AMD EPYC, Intel Xeon, Intel Xeon Platinum 8488C).", "r²SCAN+rVV10 single point in our DFT code, with a search for lower electronic states, 7 runs (90 to 94 atoms): 137 to 897 s each on 16 vCPUs (AMD EPYC, AMD EPYC 9755, Intel Xeon).", "r²SCAN+rVV10 relaxation of a molecule in our DFT code, with the learned potential PET-MAD choosing the steps, 3 runs (2 to 4 atoms): 12 to 22 s each on 8 vCPUs (AMD EPYC, AMD EPYC 9755).", "r²SCAN+rVV10 single point of a molecule in our DFT code, with a search for lower electronic states, 2 runs (2 to 4 atoms): 16 to 38 s each on 8 vCPUs (AMD EPYC, AMD EPYC 9755).", "r²SCAN+rVV10 search for saddles and their ends in our DFT code, with the learned potential PET-MAD choosing the steps (94 atoms): 1,692 s on 16 vCPUs (Intel Xeon 6975P-C).", "rev-vdW-DF2 single point of a molecule in our DFT code, with a search for lower electronic states, 2 runs (2 to 4 atoms): 9 to 20 s each on 8 vCPUs (AMD EPYC, AMD EPYC 9755).", "RPBE single point of a molecule in our DFT code, with a search for lower electronic states, 2 runs (2 to 4 atoms): 6 to 9 s each on 8 vCPUs (AMD EPYC, AMD EPYC 9755).", "HSE06-D3(BJ) single point of a molecule in our DFT code, with a search for lower electronic states, 2 runs (2 to 4 atoms): 10 to 13 s each on 8 vCPUs (AMD EPYC, AMD EPYC 9755).", "rev-vdW-DF2 single point in our DFT code, with a search for lower electronic states (90 atoms): 99 s on 16 vCPUs (AMD EPYC).", "RPBE single point in our DFT code, with a search for lower electronic states (90 atoms): 69 s on 16 vCPUs (AMD EPYC).", "HSE06-D3(BJ) single point in our DFT code, with a search for lower electronic states (90 atoms): 29 s on one H200.", "rev-vdW-DF2 single points on 4 structures in our DFT code, with a search for lower electronic states (94 atoms): 462 s on 16 vCPUs (AMD EPYC).", "RPBE single points on 4 structures in our DFT code, with a search for lower electronic states (94 atoms): 388 s on 16 vCPUs (AMD EPYC).", "HSE06-D3(BJ) single points on 4 structures in our DFT code, with a search for lower electronic states (94 atoms): 4,580 s on 16 vCPUs (AMD EPYC).", "r²SCAN+rVV10 force constants by finite differences in our DFT code, 5 runs (90 to 94 atoms): 369 to 1,757 s each on 16 vCPUs (AMD EPYC, AMD EPYC 9755, Intel Xeon).", "r²SCAN+rVV10 force constants by finite differences in our DFT code, 2 runs (2 to 4 atoms): 36 s each on 8 vCPUs (AMD EPYC, AMD EPYC 9755).", "single points of a molecule or a capped cluster in HSE06-D3(BJ), ωB97M-V, r²SCAN+rVV10, in a triple-zeta basis, in our DFT code, 7 runs (2 to 18 atoms): 3 to 40 s each on 8 vCPUs (AMD EPYC, Intel Xeon).", "CCSD(T) of a molecule or a capped cluster in a triple-zeta basis, with MP2 in a quadruple-zeta one, in our DFT code, 5 runs (14 to 18 atoms): 30 to 126 s each on 16 vCPUs (AMD EPYC, Intel Xeon).", "CCSD(T) of a molecule or a capped cluster in a triple-zeta basis, with MP2 in a quadruple-zeta one, in our DFT code, 2 runs (2 to 4 atoms): 3 to 7 s each on 8 vCPUs (AMD EPYC, Intel Xeon)."]}